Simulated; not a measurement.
{"formula": "SrMg4Ge2", "space_group": "P4_2/mnm", "property": "surface energy and work function", "of": {"face": "(1 1 0)", "terminations": ["2 Mg, with Mg2Ge at 1.08 Å beneath it as cut", "Sr2Ge2, with 2 Mg at 1.51 Å beneath it as cut"]}, "method": {"name": "r²SCAN on a slab", "program": "dft", "known_error": "In our r²SCAN tests, work functions were 0.2 eV too low on average and up to 0.7 (37 faces of 16 crystals), and five elements' mean surface energies within 21% of measurement; compounds' are untested."}, "notes": ["The surface stress is rough: in our test on one face of a metal, it went from 0.8 to 1.9 N/m with the mesh and the thickness.", "The cut breaks 22.7 Sr–Mg (3.70 to 3.81 Å), 11.3 Mg–Ge (2.80 Å), 5.7 Sr–Ge (3.39 to 3.48 Å) and 3.8 Mg–Mg (3.02 Å) bonds per nm², for the two new faces together.", "The slab's two sides differ, so its energy and stress are their means, and any pair of numbers is in the order of the terminations.", "The slab is bare and stoichiometric. A learned potential (PET-OMat) chose its cut and starting positions, from which r²SCAN relaxed it, with its middle held. A reconstruction may have been missed, and no other thickness was tried."], "values": {"mean_surface_energy_J_per_m2": 0.84, "work_function_eV": [3.3, 2.86], "mean_tensile_surface_stress_averaged_over_directions_N_per_m": 0.3, "outer_atoms_move_out_from_slab_middle_A": [{"Mg": -0.05}, {"Sr": {"least": -0.23, "greatest": -0.05}, "Ge": -0.19}]}, "structure": {"cell": {"a": 8.601, "c": 4.348}, "sites": [["Sr", "2a", 0, 0, 0], ["Mg", "8i", 0.1635, 0.588, 0], ["Ge", "4f", 0.2862, 0.2862, 0]], "relaxed_in": "r²SCAN", "starting_structure": "a calculated one from the Alexandria database", "slab": {"atoms": 28, "thickness_A": 12.2, "surface_cell": {"a": 4.35, "b": 12.16, "gamma": 90.0}}}, "ground_state": {"method": "r²SCAN", "program": "dft", "energy_above_hull_meV_per_atom": 34, "magnetic_order": "none"}, "notes_on_the_results": {"notes": ["Another cut of this face gives 0.84 J/m², as the mean of its two sides."]}, "run_times": {"this_property": ["The learned potential PET-OMat, first guess at the structure, which DFT may not use (14 atoms): 14 s on 4 vCPUs (Intel Xeon).", "The learned potential PET-OMat, screening and relaxations of candidate slabs, 5 runs: from 48 s (at most 112 atoms, 1 face) to 3.7 min (at most 112 atoms, 11 faces) on 16 vCPUs, summing to 8.6 min.", "r²SCAN relaxation in a fixed cell, 5 runs (cell with vacuum): from 43 s (28 atoms, 27 k-points, 4 steps) to 2.9 min (56 atoms, 27 k-points, 6 steps) on 16 vCPUs, summing to 7.3 min.", "r²SCAN single point, 10 runs: from 33 s (14 atoms, 728 k-points) to 3.9 min (56 atoms, 30 k-points, cell with vacuum) on 16 vCPUs, summing to 14 min.", "Together these used 8.1 vCPU-hours.", "These runs were for 5 cuts of its faces together."]}}